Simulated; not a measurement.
{"fragment": "CH2C", "formula": "C2H2", "face": "IrAl(110)", "about": "Part of a network of reactions for the thermal atomic layer deposition of IrAl on itself. The slab was cut from the crystal at rev-vdW-DF2's lattice (a = 3.006 Å), and is 6.5 Å thick, with its lowest 50% of atoms held and Al and Ir outermost. In rev-vdW-DF2 it had the lowest surface energy, by only 1 to 3%, of 8 endings of 5 low-index faces that aren't polar, each in its smallest cell, at chemical potentials midway between those of the film's equilibria with its two neighbouring solids. In rev-vdW-DF2's tests of this slab with Cl, CO and an adatom, a finer k-mesh than the energies' moved an energy of adsorption by up to 0.04 eV (2.2%), a wider cell (where the site was the same) by 0.02 eV (1.0%), and more held layers by 0.08 eV (4.1%), where the percentages are of those energies' mean size.", "method": "Plane-wave PAW DFT. rev-vdW-DF2 made the structures and vibrations, from starts that learned potentials proposed, and r²SCAN+rVV10, optB88-vdW and RPBE are single points on those structures. optB88-vdW is close kin to rev-vdW-DF2, so their agreement shows little, and RPBE has no dispersion, so it binds large fragments too weakly. A star marks what is adsorbed. Each fragment is alone in its cell on a clean face, where a film that grows is crowded and rough. Energies are electronic, with no zero-point energy unless they say so. The slab is Al32Ir32, with its lowest 32 atoms held, in a cell of 1.02 nm² by 22.5 Å, with a dipole correction. Its k-mesh is 2×2 shifted for structures and 3×3 for energies, which are extrapolated from a Gaussian smearing of 0.2 eV. Each energy had a search for lower electronic states. rev-vdW-DF2's also tested for a magnet, and the other methods have spin only where it found one. Free molecules and solids were relaxed in rev-vdW-DF2 too, in cells and meshes of their own, and each method has one cutoff for them and the slab. Atoms count as bonded within 1.22 times the sum of their covalent radii plus 0.1 Å, and hollows of different stacking aren't told apart. Wavenumbers are with the slab held still, so by the reduced mass the stretch of a bond to one of its atoms is too low, by up to about half where that atom is much the lighter.", "search": "The learned potential PET-MAD relaxed 40 starts, which were made by docking it at random sites. It then tried 16 changes to the lowest. Another learned potential relaxed 96 more starts. DFT relaxed 3 of the proposed structures.", "known_errors": ["Against 9 binding energies of H, O and small molecules on Ru, Rh and Ir, derived from measurements, the mean absolute error was 0.33 eV (29% of the mean size) in rev-vdW-DF2, 0.49 (43%) in r²SCAN+rVV10, 0.33 (29%) in optB88-vdW and 0.29 (25%) in RPBE. In rev-vdW-DF2, all of them were too strong. RPBE's error is mostly that of NH₃ and two alkanes, which it binds too weakly or not at all. In rev-vdW-DF2, 7 differences between them of over 0.2 eV (0.61 on average) were 25% off, and 100% had the right sign. So rev-vdW-DF2 missed our pass mark (0.2 eV and 25%, with differences under 50% off and 85% right in sign). Trends between faces are barely tested. No measured case had a halogen, a precursor or a large ligand, or was on Mo or a compound.", "A random 75 early fragments were searched again, about three times as hard and from another seed. In rev-vdW-DF2 that found a state over 0.1 eV lower (3% of a mean formation energy) in 6 of them, by at most 0.8 eV. The larger ones among them had had about 50 to 65 starts on PET-MAD, where later ones have 112."], "formation_energy_eV": {"reaction": "2 CH4(g) → CH2C* + 3 H2(g)", "rev-vdW-DF2": 2.31, "r²SCAN+rVV10": 2.52, "optB88-vdW": 2.34, "RPBE": 2.93, "range": "0.62 eV, 25% of their mean size (0.21 eV without RPBE)", "signs": "agree"}, "in_rev-vdW-DF2": {"bonded": "C to 1 Al and 2 Ir; C to 1 Al", "bonds_to_the_slab_Å": {"C1–Ir(s)": [2.06, 2.06], "C1–Al(s)": [2.11], "C2–Al(s)": [2.41]}, "own_bonds_Å": {"C1–C2": 1.36, "C2–H3": 1.1, "C2–H4": 1.1}, "bader_charge_e": -0.71, "bader_charges_e": {"C1": -0.64, "C2": -0.17, "H3": 0.05, "H4": 0.05}, "work_function_eV": {"clean": 5.22, "with_it": 4.93}, "d_band_centre_of_the_bonded_atoms_when_clean_eV": -1.69, "largest_move_of_a_slab_atom_Å": 0.23, "wavenumbers_cm-1": "144 209 375 397 486 589 847 974 1342 1466 2994 3074", "poses_and_their_eV_above_it_on_the_structures_mesh": [["C to 1 Al and 2 Ir; C to 1 Ir", 0.0], ["C to 1 Al and 2 Ir; C to 1 Al", 0.0], ["C to 2 Ir; C to 1 Ir", 0.29]], "structure_Å": "C1 0.00 0.00 1.20; C2 -0.67 0.48 2.29; H3 -0.36 1.40 2.80; H4 -1.44 -0.12 2.80; Al(s) -1.45 1.03 0.08; Ir(s) 1.33 0.79 -0.15; Ir(s) -0.30 -1.51 -0.15"}, "run_times": ["a search for a fragment's poses with the learned potential PET-MAD (68 atoms): 65 s on 16 vCPUs (AMD EPYC).", "relaxations with a learned potential, and not DFT (68 atoms): 12 s on one shared H100.", "rev-vdW-DF2 relaxation of a slab, 4 runs (64 to 68 atoms): 18 to 72 s each on 16 vCPUs (AMD EPYC, Intel Xeon).", "rev-vdW-DF2 single point on a slab, with a search for lower electronic states, 4 runs (64 to 68 atoms): 18 to 275 s each on 16 vCPUs (AMD EPYC, Intel Xeon).", "r²SCAN+rVV10 single point on a slab, with a search for lower electronic states, 2 runs (64 to 68 atoms): 67 to 75 s each on 16 vCPUs (AMD EPYC).", "optB88-vdW single point on a slab, with a search for lower electronic states, 2 runs (64 to 68 atoms): 24 to 35 s each on 16 vCPUs (AMD EPYC).", "RPBE single point on a slab, with a search for lower electronic states, 2 runs (64 to 68 atoms): 18 to 21 s each on 16 vCPUs (AMD EPYC).", "rev-vdW-DF2 force constants of an adsorbate by finite differences in the DFT code (68 atoms): 190 s on 16 vCPUs (AMD EPYC)."]}